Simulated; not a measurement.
{"formula": "MgZnV2O6", "space_group": "Cm", "property": "Bader charges", "method": {"name": "r²SCAN+U (U = 1 eV on V), with Bader's analysis of the density", "program": "our DFT code", "known_error": "In our tests on over 100 crystals, our DFT code's and VASP's mean charges of an element differed by 0.01 e in the median, and by about 0.3 e at most, in perchlorates, where our DFT code's match a calculation with all the electrons."}, "notes": ["Sites are numbered by element in the order of the structure's list, and are given only where an element's atoms differ by 0.05 e or more.", "A Bader charge is not an oxidation state: in a salt it's usually smaller, and in an alloy it also counts how the atoms share the space.", "Our own script averages the atoms' charges, and gives any maximum of the density on a bond between two like atoms of a non-metal or metalloid to those atoms.", "The remaining notes are on the crystal's structure and ground state.", "r²SCAN+U can choose the wrong magnetic order, or give one to a crystal that really has none.", "A U can give moments to a compound with one d electron that really has none, as it does the metal SrVO₃, and VO₂, whose ions really pair."], "caution": "The crystal's structure or ground state is in some doubt; see the notes after the results.", "structure": {"cell": {"a": 10.297, "b": 3.754, "c": 6.924, "beta": 101.51}, "sites": [["Mg", "2a", 0, 0, 0], ["Zn", "2a", 0.2764, 0, 0.7644], ["V", "2a", 0.347, 0, 0.2257], ["V", "2a", 0.9417, 0, 0.5611], ["O", "2a", 0.0836, 0, 0.7353], ["O", "2a", 0.1847, 0, 0.1549], ["O", "2a", 0.4026, 0, 0.5068], ["O", "2a", 0.4297, 0, 0.0056], ["O", "2a", 0.8165, 0, 0.7155], ["O", "2a", 0.9097, 0, 0.2721]], "relaxed_in": "r²SCAN+U (U = 1 eV on V)", "starting_structure": "a calculated one from the Materials Project"}, "values": {"mean_charges_e": {"Mg": 1.77, "Zn": 1.37, "V": 2.13, "O": -1.24}, "charges_of_unlike_sites_e": {"O1": -1.15, "O2": -1.1, "O3": -1.24, "O4": -1.41, "O5": -1.23, "O6": -1.29}, "mean_basin_volumes_Å3": {"Mg": 5.0, "Zn": 10.6, "V": 8.0, "O": 16.1}}, "ground_state": {"method": "r²SCAN+U", "program": "our DFT code", "energy_above_hull_meV_per_atom": 59, "magnetic_order": "ferromagnetic", "kind_of_order_is_decided_in_this_method": false}, "notes_on_the_results": {"notes": ["The basins leave out 2% of the cell, where the density is under 0.001 electrons per bohr³.", "The remaining notes are on the crystal's structure and ground state.", "Learned potentials relaxed some other structures of this formula and put them higher, and DFT didn't calculate them, so one may still be lower.", "The magnetic order is undecided, since the lowest states are too close to rank with confidence."]}, "run_times": {"this_property": ["Our DFT code, r²SCAN+U single point with Bader charges (10 atoms, 300 k-points, spin-polarised): 33 s on 16 vCPUs (AMD EPYC)."]}}